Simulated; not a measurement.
{"formula": "Ba2MgIn2P4", "space_group": "C2/m", "property": "orbital make-up of the electronic states", "method": {"name": "r²SCAN+rVV10, with Löwdin's projections of the states", "program": "our DFT code", "known_error": "In our tests on 61 crystals, our DFT code and VASP agreed within 0.05 eV on a centre and 1 point on a share nine times in ten, but another choice of orbitals often changes a share by 10 to 60% of itself, and typically moves a centre by 0.1 eV, or by 0.3 for an early metal's d and 0.7 for a metal's p."}, "notes": ["Our DFT code projects the states on free atoms' orbitals, made orthogonal by Löwdin's method, and our own script averages over energy, so counts and shares are approximate.", "A shell's centre is the mean energy of the middle 80% of its filled states, over all its element's atoms, and its marks are the means around their 10% and 90% points. Its count includes its share of the bonds, so a formally empty shell has one too.", "Energies are from the valence-band top, and states are counted down to −17 eV. A shell may have gaps between its marks, so its centre is a mean and needn't be a level. Weight in a distant band can pull a mark far out, and the centre too.", "The shares of the highest filled and the lowest empty state are means over any states that are degenerate with them. Those within 0.3 eV can differ, since a flatter band nearby can outweigh that state.", "The rest of the states lies in shells that aren't named, such as most elements' outer s, or in no orbital, as between the atoms. Most metals' empty p shells aren't projected on, so their neighbours' counts and shares take in part of that weight.", "The empty d shell of Ba is projected on for the shares, and not for the counts.", "The d shell of Ba is wide enough to take in part of the neighbours' states, so its weight in the filled states can be too high.", "These states are calculated without spin–orbit coupling, which would split Ba 5p and In 5p."], "caution": "The crystal's structure or ground state is in some doubt; see the notes after the results.", "structure": {"cell": {"a": 16.054, "b": 4.069, "c": 7.398, "beta": 107.67}, "sites": [["Ba", "4i", 0.1194, 0, 0.5413], ["Mg", "2a", 0, 0, 0], ["In", "4i", 0.3354, 0, 0.9997], ["P", "4i", 0.2212, 0, 0.2142], ["P", "4i", 0.4848, 0, 0.2342]], "relaxed_in": "r²SCAN+rVV10", "starting_structure": "a calculated one from the Alexandria database"}, "values": {"filled_shells": {"Ba 5p": {"electrons_per_atom": 6.0, "centre_eV": -13.76, "lower_mark_eV": -14.1, "upper_mark_eV": -12.9}, "In 5s": {"electrons_per_atom": 1.0, "centre_eV": -6.82, "lower_mark_eV": -11.4, "upper_mark_eV": -4.3}, "In 5p": {"electrons_per_atom": 1.9, "centre_eV": null, "lower_mark_eV": null, "upper_mark_eV": -2.1}, "P 3p": {"electrons_per_atom": 4.4, "centre_eV": -2.43, "lower_mark_eV": -5.1, "upper_mark_eV": -0.9}}, "shares_within_0.3_eV_of_the_valence_band_top_percent": {"P 3p": 83, "Ba 5d": 10, "In 5p": 1, "In 5s": 1, "the rest": 5}, "shares_within_0.3_eV_of_the_conduction_band_bottom_percent": {"Ba 5d": 45, "In 5s": 19, "P 3p": 15, "In 5p": 8, "the rest": 13}, "shares_of_the_highest_filled_state_percent": {"P 3p": 88, "Ba 5d": 7, "In 5s": 1, "the rest": 4}, "shares_of_the_lowest_empty_state_percent": {"Ba 5d": 40, "In 5s": 30, "P 3p": 13, "In 5p": 1, "the rest": 16}}, "ground_state": {"method": "r²SCAN+rVV10", "program": "our DFT code", "energy_above_hull_meV_per_atom": 71, "magnetic_order": "none"}, "notes_on_the_results": {"notes": ["Part of In 5p lies far down, among the s bands, which pull its lower mark down to −11.1 eV, and can pull its centre too, which comes out at −5.48 eV, so neither is given as a value.", "The highest energy at which Ba 5p holds most of the states is −13.38 eV, and the next band begins 1.40 eV above that.", "The remaining notes are on the crystal's structure and ground state.", "At its size, the gap in r²SCAN+rVV10 is typically 20 to 40% too narrow, by our tests, and can be under half the real one."]}, "run_times": {"this_property": ["Our DFT code, r²SCAN+rVV10 single point with density of states, 2 runs (9 atoms, 256 k-points, 1,568-point k-mesh for the density of states): 38 to 41 s each on 16 vCPUs (AMD EPYC).", "Of these, the runs added for the analysis of the shells (methods run: r²SCAN+rVV10) used 10 vCPU-minutes.", "Of these, the runs added for the analysis of the band edges (methods run: r²SCAN+rVV10) used 11 vCPU-minutes.", "A calculation may also rest on runs that weren't added for it."]}}